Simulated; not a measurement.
{"formula": "LaN", "space_group": "Fm-3m", "property": "sound speeds, the Debye temperature, and rough estimates of the thermal conductivity", "method": {"name": "Christoffel's equation for sound, starting from the crystal as relaxed in AM05", "program": "VASP 6.6.1", "run_in": "AM05", "by_quantity": ["Debye temperature, longitudinal speed of sound, transverse speed of sound: AM05, from the elastic constants"], "in_general": "The elastic constants, from strained cells in the ground state's own method, give the speeds and the Debye temperature. Cahill's model gives the conductivity of a glass, and Slack's formula a rough one for the crystal, with no scattering calculated and the anharmonicity guessed from Poisson's ratio. In our test on 51 measured crystals, with r²SCAN's elastic constants, Slack's was typically off by a factor of 2.6, either way. The ground state's own program gives the stresses. Our own scripts fit the elastic constants to them, and apply the published formulas."}, "structure": {"cell": {"a": 5.254}, "sites": [["La", "4a", 0, 0, 0], ["N", "4b", 0.5, 0.5, 0.5]], "relaxed_in": "AM05", "starting_structure": "a measured one from the Crystallography Open Database"}, "values": {"longitudinal_sound_speed_of_a_polycrystal_in_km/s": 5.58, "shear_sound_speed_of_a_polycrystal_in_km/s": 3.13, "Debye_mean_of_the_sound_speeds_in_km/s": 3.48, "highest_sound_speed_in_any_direction_in_km/s": 5.6, "lowest_sound_speed_in_any_direction_in_km/s": 3.09, "acoustic_impedance_of_a_polycrystal_in_MRayl": 39.1, "Debye_temperature_from_the_elastic_constants_in_K": 394, "least_lattice_thermal_conductivity_at_300_K_by_Cahill's_model_in_W/(m_K)": 0.85, "lattice_thermal_conductivity_at_300_K_by_Slack's_formula_in_W/(m_K)": null}, "notes_on_the_results": {"notes": ["Sound, from the elastic constants by VASP's AM05: in a polycrystal 5.58 km/s lengthwise and 3.13 in shear, from a bulk modulus of 127 GPa, a shear modulus of 68.4 GPa and a density of 7.00 g/cm³. Its acoustic impedance is 39.1 MRayl.", "The three waves' speeds in km/s are 5.56, 3.15 and 3.15 along a. Over all directions they range from 3.09 to 5.60.", "Debye temperature: 394 K, from a mean speed of 3.48 km/s, which is over the single crystal's directions and weights the slowest waves most.", "Cahill's model gives 0.85 W/(m K) at 300 K for the conductivity that its lattice would have as a glass, which is roughly the least that it could have.", "In AM05 it is a metal, whose electrons carry and scatter heat, so Slack's estimate is left out."]}, "run_times": {"this_calculation": ["The learned potential PET-OMat, finite-difference Hessian to precondition DFT's relaxation, 2 runs (2 atoms): 1 s each on 4 vCPUs (Intel Xeon).", "VASP, AM05 relaxation in a fixed cell for the elastic constants, 2 runs (2 atoms, 22×22×22 k-mesh, 1 step): 97 s to 2.2 min each on 16 vCPUs (AMD EPYC).", "Together these used 61 vCPU-minutes."]}}